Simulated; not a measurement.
{"formula": "BaY4Si5O17", "space_group": "P2_1/m", "property": "point defect", "of": {"defect": "Y on Ba's site"}, "method": {"name": "HSE06 supercell at one k-point, with the atoms held where r²SCAN left them after a search in PBEsol, and corrected for its size", "program": "VASP 6.6.1, with our DFT code for the band gap and the permittivities, and pydefect 0.10.1 for the correction", "known_error": "This sort of defect wasn't checked systematically, but donors' levels deeper than 0.1 eV were 0.3 eV from measured ones on average, and anion vacancies' 0.5 eV."}, "notes": ["Charges from +1 to −1 were calculated, in a supercell of 162 atoms whose images lie 10.0 Å apart. There, at one mean-value k-point, away from Γ, VASP relaxed ten defect structures with PBEsol, and then, with r²SCAN, the best at each charge that the defect held. A relaxation stops, often at its first step in the second functional, once it is predicted to gain under 4 meV more in the first or 8 meV in the second, and that gain is counted. One that runs out of steps may have up to 50 meV left. The size correction (after Kumagai and Oba) uses a static permittivity of 8.8 to 10.8 by axis.", "Only the nearest neighbours are listed, so longer bonds may be left out.", "The remaining notes are on the crystal's structure and ground state.", "The gap in r²SCAN is typically 20 to 30% too narrow, by our tests."], "caution": "Some of these results are doubtful; see the notes after them.", "values": {"host_band_gap_eV": 6.64, "transition_levels": [{"charges": "+1/0", "above_valence_band_eV": 5.84, "below_conduction_band_eV": 0.81}]}, "structure": {"cell": {"a": 5.542, "b": 19.794, "c": 6.881, "beta": 106.65}, "sites": [["Ba", "2e", 0.2433, 0.25, 0.3107], ["Y", "4f", 0.3011, 0.0389, 0.6182], ["Y", "4f", 0.3523, 0.6584, 0.0185], ["Si", "2e", 0.0644, 0.25, 0.7807], ["Si", "4f", 0.1968, 0.0608, 0.0956], ["Si", "4f", 0.2284, 0.6358, 0.4927], ["O", "2a", 0, 0, 0], ["O", "2e", 0.3559, 0.25, 0.9186], ["O", "2e", 0.8665, 0.25, 0.9142], ["O", "4f", 0.0184, 0.1837, 0.6304], ["O", "4f", 0.0437, 0.1284, 0.1151], ["O", "4f", 0.1031, 0.5635, 0.5188], ["O", "4f", 0.3624, 0.6735, 0.703], ["O", "4f", 0.3696, 0.0732, 0.9412], ["O", "4f", 0.3741, 0.0342, 0.3131], ["O", "4f", 0.4194, 0.6295, 0.3516]], "relaxed_in": "r²SCAN", "starting_structure": "a calculated one from the Materials Project"}, "ground_state": {"method": "r²SCAN", "program": "our DFT code", "energy_above_hull_meV_per_atom": 0, "magnetic_order": "none"}, "notes_on_the_results": {"notes": ["VASP then ran HSE06 on three of the defect's structures and on the perfect cell, with the atoms held. Those are the states that were stable in r²SCAN or might become so, and the hybrid hasn't tested any other charge. The valence-band top is the perfect cell's highest level, moved by r²SCAN's step from its k-point to the true top, and the gap of 6.6 eV is HSE06's by our DFT code.", "As the Fermi level rises through the gap, the defect's charge goes from +1 to 0. (+1/0) lies 5.84 eV above the valence-band top and 0.81 eV below the conduction-band bottom. No negative state was found to be stable in the gap (though the crossing (0/−1) lies only 0.39 eV inside the conduction band).", "Counting from the valence-band top, the study from r²SCAN's energies, in the same gap, has (+1/0) at 5.73 eV.", "At a charge of +1, it has 6 O at 2.27 to 2.56 Å, where Ba had 8 O at 2.68 to 3.11 Å (of which 2 O are now 3.66 Å away), and lies 0.6 Å off the site. At a charge of 0, with one unpaired electron and 78% of the atoms' spin on one Y, it has 6 O at 2.35 to 2.74 Å, where Ba had 8 O at 2.68 to 3.11 Å (of which 2 O are now 3.63 Å away), and lies 0.5 Å off the site.", "HSE06 often makes so wide a gap too narrow, by a few tenths of an eV or, in the widest, by over 2 eV, so levels may lie further from one edge or both than is given, and one just inside the true gap may be missed."]}, "run_times": {"this_property": ["Our DFT code, r²SCAN single point (54 atoms, 12 k-points): 11 s on 16 vCPUs (AMD EPYC).", "Our DFT code, HSE06 single point with band energies (54 atoms, 10 k-points, bands at 2 k-points): 4.4 min on 32 vCPUs (AMD EPYC).", "Our DFT code, r²SCAN single point with band energies (54 atoms, 24 k-points, bands at 4 k-points): 20 s on 16 vCPUs (AMD EPYC).", "Our DFT code, r²SCAN DFPT Γ-point phonons, permittivity and Born charges with their ground state (54 atoms, 12 k-points, further k-points of its own for the field's response): 5.2 min on 16 vCPUs (AMD EPYC).", "pydefect, finite-size charge corrections, 12 runs: 3 to 4 s each on 4 vCPUs (AMD EPYC), summing to 39 s.", "Its runs, timed or not, include those on the perfect crystal, and the semilocal search for the defect's structures."]}}